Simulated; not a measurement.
{"formula": "Li2Cr2O7·2H2O", "space_group": "C2/c", "property": "relaxed structure and formation energy", "method": {"name": "r²SCAN", "program": "dft", "known_error": "On oxides and halides in our tests, it missed measured formation enthalpies by 0.07 eV per atom and volumes by 1% on average. Its competing phases and elements may have used any of our builds. Put on one zero, their energies agreed within 0.13 meV per atom in nine of ten, but about one magnetic run in fifty ended in another state."}, "notes": ["The hull is built from a list of measured and predicted phases of these elements, in the same method. Most of those were relaxed by a learned potential and then loosely by DFT, which in a few left the potential's cell as it was.", "In our tests the cohesive energies of 22 transition metals missed by 0.4 eV per atom on average, and a compound carries its elements' errors in proportion.", "The formation energy leaves out zero-point energy, which matters with so much hydrogen.", "A label such as Li1 counts that element's sites, in the structure's order.", "The formation energy is relative to bcc Li, antiferromagnetic bcc Cr, O₂ molecules and H₂ molecules.", "In a chromate or an alkali metal's vanadate, the gap in r²SCAN can be too wide, as four were by 15 to 23% in our tests."], "caution": "Some of these results are doubtful; see the notes after them.", "values": {"formation_energy_eV_per_atom": -1.658, "energy_above_hull_meV_per_atom": 0, "cohesive_energy_eV_per_atom": 4.31, "band_gap_eV": 2.9, "gap_is_direct": false, "least_direct_gap_eV": 3.0, "density_g_per_cm3": 2.44, "volume_Å3_per_atom": 10.64, "magnetic_order": "none", "dimensions_of_bonding": 3, "is_polar": false, "nearest_neighbours_Å": {"O–H": 0.98, "Cr–O": 1.59, "Li–O": 2.0}, "neighbours": {"Li1": "6 O (2 at 2.07, 2 at 2.14 and 2 at 2.15 Å) [LiO₆ octahedron, angles 84 to 96°]", "Li2": "5 O (2 at 2.00, 1 at 2.07 and 2 at 2.18 Å) [LiO₅ trigonal bipyramid]", "Cr": "4 O at 1.59 to 1.78 Å [CrO₄ tetrahedron, uneven bonds]", "O1": "2 Cr at 1.78 Å (129° apart) and 1 Li at 2.07 Å", "O2, O4 and O5": "1 Cr at 1.59 to 1.62 Å and 1 Li at 2.07 to 2.18 Å", "O3": "2 H at 0.98 Å (103° apart) and 2 Li at 2.00 and 2.15 Å (Li–O–Li 115°)", "H1 and H2": "1 O at 0.98 Å, facing 1 O at 1.86 to 1.89 Å (O–H···O 163 to 166°)"}, "shortest_distances_of_other_pairs_Å": {"Cr–Cr": 3.22, "Li–Cr": 3.26, "Li–Li": 3.51}, "lowest_mixture_of_other_formulas": [{"formula": "Li2Cr2O7", "space_group": "C2/c", "share_of_atoms": 0.647, "formation_energy_eV_per_atom": -1.984, "structure_is_from": "the Materials Project"}, {"formula": "H2O", "space_group": "Cmc2_1", "share_of_atoms": 0.353, "formation_energy_eV_per_atom": -1.045, "structure_is_from": "the Materials Project"}], "energy_above_that_mixture_meV_per_atom": -5}, "measured": ["Measured: density 2.32 g/cm³ (single crystal, X-ray density, X-ray diffraction).", "Measured: density 2.27 g/cm³ (single crystal, direct density measurement)."], "structure": {"cell": {"a": 7.443, "b": 7.714, "c": 12.672, "beta": 95.91}, "sites": [["Li", "4c", 0.25, 0.25, 0], ["Li", "4e", 0, 0.7333, 0.25], ["Cr", "8f", 0.1283, 0.366, 0.3602], ["O", "4e", 0, 0.4645, 0.25], ["O", "8f", 0.0053, 0.298, 0.0584], ["O", "8f", 0.1027, 0.1164, 0.8697], ["O", "8f", 0.2456, 0.208, 0.3192], ["O", "8f", 0.2388, 0.0125, 0.0861], ["H", "8f", 0.0025, 0.0671, 0.6013], ["H", "8f", 0.1706, 0.0143, 0.8513]], "relaxed_in": "r²SCAN", "before_relaxation": {"source": "a calculated one from the Materials Project", "space_group": "C2/c", "cell": {"a": 7.614, "b": 7.846, "c": 12.973, "beta": 96.36}, "sites": [["Li", "4c", 0.25, 0.25, 0], ["Li", "4e", 0, 0.7228, 0.25], ["Cr", "8f", 0.1249, 0.364, 0.3599], ["O", "4e", 0, 0.4655, 0.25], ["O", "8f", 0.0111, 0.297, 0.0612], ["O", "8f", 0.0994, 0.1318, 0.8704], ["O", "8f", 0.2376, 0.2043, 0.319], ["O", "8f", 0.2401, 0.0061, 0.0834], ["H", "8f", 0.0011, 0.0797, 0.599], ["H", "8f", 0.1675, 0.0336, 0.8495]]}}, "notes_on_the_results": {"notes": ["DFT reaches this structure both by itself and after a learned potential has taken the relaxation's first steps. No distortion of lower symmetry was looked for, except any that an order of spins or orbitals brings, so the crystal may be unstable against one.", "Through its 6 O, Li1 shares corners with 2 Li (Li–O–Li 115°) and 4 Cr. Through its 5 O, Li2 shares corners with 2 Li (Li–O–Li 115°) and 4 Cr. Through its 4 O, Cr shares corners with 4 Li and 1 Cr (Cr–O–Cr 129°).", "Learned potentials relaxed some other structures of this formula and put them higher, and DFT didn't calculate them, so one may still be lower. The nearest is in space group Cc, and is estimated to lie about 45 meV per atom higher.", "The relaxed crystal is itself among the listed phases, one from the Materials Project, and the Materials Project or the COD lists a sample in its space group.", "No moments survive from a start with parallel spins.", "The band gap is indirect, from Γ to the zone-boundary point k = (0, 1, 0). The least direct gap lies at Γ. Here k is in the reciprocal axes of the conventional cell."]}, "run_times": {"relaxation_and_ground_state": ["The learned potential PET-OMat, first guess at the structure, which DFT may not use (34 atoms): 14 s on 4 vCPUs (AMD EPYC).", "r²SCAN single point, 3 runs (34 atoms): from 10 s (30 k-points, spin-polarised) to 19 s (120 k-points) on 16 vCPUs (AMD EPYC), summing to 39 s.", "r²SCAN relaxation, 2 runs (34 atoms, 7 steps): 13 s (18 k-points) and 14 s (30 k-points) on 16 vCPUs (AMD EPYC).", "r²SCAN single point with band energies, 2 runs (34 atoms, 30 k-points): 8 s (bands at 10 k-points) and 13 s (bands at 74 k-points) on 16 vCPUs (AMD EPYC).", "Together these used 24 vCPU-minutes."]}}